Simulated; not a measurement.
{"formula": "NaZnF3", "space_group": "Pnma", "property": "elastic stiffness", "method": {"name": "r²SCAN, from the stresses under strains of about 1% with the atoms relaxed, at 0 K", "program": "dft", "known_error": "In our tests of r²SCAN on semiconductors and insulators without moments, the bulk modulus was typically 6% from the measured one (167 crystals), and the shear modulus 4%, mostly too high (57)."}, "notes": ["The constants are the independent ones, in Voigt's notation, with x along a and y in the plane of a and b.", "The first three moduli are a polycrystal's, as Hill's means of Reuss's and Voigt's bounds, and they give the sound speeds and the Debye temperature. The hydrostatic bulk modulus is a single crystal's, in the limit of zero pressure. The minimum conductivity is Cahill's estimate of what vibrations alone would carry in the same solid fully disordered, at high temperature, and isn't the crystal's.", "An elastically stable crystal can still have unstable vibrations.", "The remaining notes are on the crystal's structure and ground state.", "The gap of a halide in r²SCAN is typically 25 to 35% too narrow, by our tests."], "structure": {"cell": {"a": 5.584, "b": 7.719, "c": 5.364}, "sites": [["Na", "4c", 0.0613, 0.25, 0.4821], ["Zn", "4a", 0, 0, 0], ["F", "4c", 0.4606, 0.25, 0.6087], ["F", "8d", 0.1997, 0.5568, 0.6954]], "relaxed_in": "r²SCAN", "starting_structure": "a measured one from the Crystallography Open Database"}, "values": {"bulk_modulus_GPa": 79.1, "shear_modulus_GPa": 35.0, "young_modulus_GPa": 91.6, "poisson_ratio": 0.31, "elastically_stable": true, "elastic_constants_GPa": {"C11": 143, "C12": 54.1, "C13": 63.3, "C22": 130, "C23": 48.0, "C33": 113, "C44": 28.9, "C55": 37.4, "C66": 36.9}, "density_g_per_cm3": 4.18, "hydrostatic_bulk_modulus_GPa": 78.5, "bulk_modulus_bounds_GPa": [78.5, 79.7], "shear_modulus_bounds_GPa": [34.7, 35.4], "universal_anisotropy_index": 0.12, "bulk_over_shear_modulus": 2.26, "young_moduli_along_x_y_z_GPa": [101, 103, 79.9], "linear_compressibilities_along_x_y_z_per_TPa": [2.94, 4.51, 5.28], "longitudinal_sound_speed_km_per_s": 5.49, "transverse_sound_speed_km_per_s": 2.9, "mean_sound_speed_km_per_s": 3.24, "debye_temperature_K": 426, "minimum_lattice_thermal_conductivity_W_per_m_K": 1.2}, "measured": ["Measured: bulk modulus 64.98 GPa (powder, synchrotron X-ray diffraction in a diamond anvil cell)."], "ground_state": {"method": "r²SCAN", "program": "dft", "energy_above_hull_meV_per_atom": 0, "magnetic_order": "none"}, "run_times": {"this_property": ["r²SCAN relaxation in a fixed cell for the elastic constants, 7 runs (20 atoms, 90 k-points): from 7 s (1 step) to 18 s (4 steps) on 16 vCPUs (AMD EPYC), summing to 85 s."]}}